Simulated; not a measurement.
{"formula": "Al2Mo3O12", "space_group": "Pbcn", "property": "relaxed structure and ground state", "method": {"name": "RPBE", "program": "dft", "in_general": "The crystal is relaxed with density functional theory in a plane-wave PAW code, using RPBE, a GGA functional, with spin. DFT starts from a learned potential's guess (PET-MAD or PET-OMat) where that lies near the starting structure, and from the starting structure too where the guess goes far. A few collinear magnetic orders are tried wherever a moment survives, and the relaxation keeps the starting symmetry unless such an order lowers it. All this is at 0 K, for perfectly ordered crystals, without zero-point energy, spin–orbit coupling, a Hubbard U or long-range dispersion forces."}, "values": {"volume_Å3_per_atom": 16.33, "density_g_per_cm3": 3.19, "formation_energy_eV_per_atom": -2.209, "band_gap_eV": 3.7, "least_direct_gap_eV": 3.73, "magnetic_order": "none"}, "structure": {"cell": {"a": 12.938, "b": 9.225, "c": 9.306}, "sites": [["Al", "8d", 0.1176, 0.2503, 0.0324], ["Mo", "4c", 0, 0.5283, 0.25], ["Mo", "8d", 0.1445, 0.1085, 0.3867], ["O", "8d", 0.0244, 0.1847, 0.438], ["O", "8d", 0.07, 0.3602, 0.8708], ["O", "8d", 0.0886, 0.4165, 0.1546], ["O", "8d", 0.1404, 0.0822, 0.9142], ["O", "8d", 0.1626, 0.1448, 0.2004], ["O", "8d", 0.245, 0.1857, 0.4927]], "relaxed_in": "RPBE", "starting_structure": "a measured one from the Crystallography Open Database", "before_relaxation": {"space_group": "P2_1/c", "cell": {"a": 15.425, "b": 9.044, "c": 15.38, "beta": 109}, "sites": [["Al", "4e", 0.05, 0.046, 0.177], ["Al", "4e", 0.179, 0.029, 0.562], ["Al", "4e", 0.313, 0.526, 0.432], ["Al", "4e", 0.42, 0.521, 0.811], ["Mo", "4e", 0.018, 0.745, 0.0154], ["Mo", "4e", 0.1318, 0.122, 0.7738], ["Mo", "4e", 0.2194, 0.626, 0.8663], ["Mo", "4e", 0.2563, 0.111, 0.113], ["Mo", "4e", 0.3805, 0.618, 0.2335], ["Mo", "4e", 0.4888, 0.247, 0.4923], ["O", "4e", 0.0095, 0.608, 0.5897], ["O", "4e", 0.0155, 0.68, 0.4064], ["O", "4e", 0.046, 0.501, 0.2805], ["O", "4e", 0.0737, 0.128, 0.5022], ["O", "4e", 0.0958, 0.19, 0.2648], ["O", "4e", 0.1197, 0.646, 0.0667], ["O", "4e", 0.1236, 0.599, 0.7616], ["O", "4e", 0.1482, 0.069, 0.1282], ["O", "4e", 0.1676, 0.083, 0.6779], ["O", "4e", 0.2013, 0.528, 0.9563], ["O", "4e", 0.2314, 0.105, 0.8707], ["O", "4e", 0.2307, 0.683, 0.3892], ["O", "4e", 0.2506, 0.208, 0.5708], ["O", "4e", 0.2727, 0.515, 0.5369], ["O", "4e", 0.2946, 0.57, 0.1326], ["O", "4e", 0.3225, 0.557, 0.8495], ["O", "4e", 0.3445, 0.098, 0.2175], ["O", "4e", 0.3562, 0.563, 0.3312], ["O", "4e", 0.397, 0.697, 0.7363], ["O", "4e", 0.4036, 0.115, 0.986], ["O", "4e", 0.4073, 0.673, 0.5047], ["O", "4e", 0.4471, 0.139, 0.3917], ["O", "4e", 0.4817, 0.52, 0.2317], ["O", "4e", 0.498, 0.642, 0.9096]]}}, "measured": ["The calculation began from the structure of COD 1530062 (Harrison et al., Journal of Solid State Chemistry, 1988)."], "notes_on_the_results": {"notes": ["Relaxed Al₂Mo₃O₁₂: space group Pbcn, 68 atoms in the primitive cell, 16.33 Å³ per atom, 3.19 g/cm³", "The crystal began in space group P2_1/c with 136 atoms in the primitive cell, and ended within 0.03 Å of this higher symmetry.", "Neighbours: Al has 6 O at 1.91 to 1.95 Å [AlO₆ octahedron]. Mo1 and Mo2 have 4 O at 1.77 to 1.78 Å [MoO₄ tetrahedron]. O1, O2, O3, O4, O5 and O6 have 1 Mo at 1.77 to 1.78 Å and 1 Al at 1.91 to 1.95 Å (Mo–O–Al 147 to 170°). The shortest Al–Mo distance is 3.56 Å.", "DFT ends in this structure from a learned potential's guess, which lay near the starting structure.", "Formation energy: −2.209 eV per atom, from fcc Al (space group Fm-3m), bcc Mo (space group Im-3m) and O₂ molecules.", "Magnetism: no moments survive from a start with parallel spins.", "Band gap (RPBE): 3.70 eV, indirect, from Γ to a point near k = (0, 0.42, 0). At their nearest, the two edges' k-points lie 0.28 Å⁻¹ apart. The least direct gap is 3.73 eV, at Γ. Here k is in the reciprocal axes of the conventional cell."]}, "run_times": {"this_calculation": ["The learned potential PET-MAD, first guess at the structure, which DFT may not use (136 atoms): 55 s on 4 vCPUs (AMD EPYC).", "RPBE single point, 3 runs: from 13 s (68 atoms, 8 k-points, spin-polarised) to 65 s (136 atoms, 9 k-points, spin-polarised) on 16 vCPUs (AMD EPYC), summing to 1.8 min.", "RPBE relaxation, 4 runs: from 13 s (68 atoms, 8 k-points, 2 steps) to 85 s (136 atoms, 9 k-points, 8 steps) on 16 vCPUs, summing to 3.4 min.", "RPBE single point with band energies, 3 runs (68 atoms, 8 k-points): from 12 s (bands at 7 k-points) to 35 s (bands at 48 k-points) on 16 vCPUs, summing to 61 s.", "Together these used 1.7 vCPU-hours."]}}